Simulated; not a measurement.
{"material": "amorphous Zr₀.₈La₀.₂O₁.₆₃N₀.₁₈ on GaN", "family": "amorphous insulators on GaN and silicon carbide", "design": {"channel": "GaN", "host": "Zr", "guest": "La", "share": 0.2, "nitrogen": 0.1}, "what": "one periodic stack of amorphous Zr₀.₈La₀.₂O₁.₆₃N₀.₁₈ and GaN(0001), with two interfaces", "formula": "Ga120La7Zr28H18N127O65", "method": "Quenched from the melt with the learned potential PET-MAD, and partly relaxed in r²SCAN with the channel's inner planes held. The barriers use this stack's line-up, HSE06 edges for the channel, and dielectric-dependent PBE0 edges for the vibrating glass. The channel is two mirrored halves, whose backs are capped with hydrogen and face each other across a gap.", "check_against_measurements": {"summary": "Barriers for holes were compared with 18 photoemission values from three groups, mostly of simple oxides on GaN. A change of insulator within one group's values was 0.63 eV off, against 1.03 eV for predicting no change, but among the metal oxides alone it was hardly better than predicting no change. Barriers for electrons failed the same check (1.6 eV off, no better than no change), and oxynitrides, the interface's own dipole and the other properties are unchecked.", "properties": {"barrier for holes": {"bar": "missed, with an error in a change of 0.63 eV, where 0.5 was allowed and predicting no change gives 1.03", "least_change_taken_as_resolved": "0.65 eV"}}, "failed": {"barrier for electrons": "an error in a change of 1.63 eV, against a bar of 0.50 and 1.60 for predicting no change"}}, "known_limit": "Against 12 measured cases on GaN and SiC, ten of this method's conduction edges were within about 0.8 eV, as often high as low. MgO's was about 3 eV too low, and that of an oxide of Al and Ti 1.5 eV too high. So a change in the barrier for electrons between insulators was no better than predicting none.", "caveats": ["By our own rule, a cell is partly crystallised if its cations' strongest Bragg peak is over half a perfect crystal's. Glassy ones have 0.15 to 0.4 of it, and some lie between.", "The hybrid's gaps of these glasses can miss those of real films by about 2 eV either way. Silica's is 9.9 eV against a measured 8.9 (Afanas'ev and Stesmans, 2000), and MgO's barriers on GaN are 2.3 eV for holes and 0.1 for electrons, against a measured 1.2 and 2.8 (Supardan and colleagues, 2019)."], "against_photoemission": "This very pair wasn't compared. In the check's ZrO₂ on GaN, the insulator's conduction edge over the channel's valence edge is 0.32 eV below one group's measured value, and the barrier for holes is 0.75 eV above one group's measured value. Nitrogen moves the valence edge, and this design may miss by another amount.", "quench_ps": 13.8, "partly_crystallised": false, "strongest_bragg_peak_of_the_cations": 0.3, "barriers_ev": {"electrons": 1.186, "holes": 0.275}, "r2scan_gap_at_one_k_point_ev": 2.023, "largest_force_left_ev_angstrom": 0.076, "structure_from_learned_potential": {"lattice_angstrom": [[9.567, 5.524, 0.0], [-9.567, 5.524, 0.0], [0.0, 0.0, 44.887]], "sites_fractional": [["Ga", 0.0017, 0.5027, 0.6215], ["Ga", 0.1678, 0.8344, 0.6249], ["Ga", 0.9997, 0.0007, 0.629], ["Ga", 0.1747, 0.3424, 0.6247], ["Ga", 0.3401, 0.6696, 0.625], ["Ga", 0.3368, 0.1702, 0.6155], ["Ga", 0.5059, 0.5018, 0.6252], ["Ga", 0.6714, 0.8419, 0.6264], ["Ga", 0.5029, 0.0048, 0.6235], ["Ga", 0.6707, 0.3337, 0.6249], ["Ga", 0.835, 0.6644, 0.6274], ["Ga", 0.8395, 0.1693, 0.6253], ["N", 0.1732, 0.6708, 0.6105], ["N", 0.3323, 0.0008, 0.6095], ["N", 0.1672, 0.1693, 0.6121], ["N", 0.3411, 0.5034, 0.6102], ["N", 0.5041, 0.8373, 0.6103], ["N", 0.5046, 0.3363, 0.6094], ["N", 0.6716, 0.6719, 0.6129], ["N", 0.8393, 0.0034, 0.611], ["N", 0.6728, 0.1692, 0.6107], ["N", 0.8333, 0.5014, 0.6097], ["N", 0.9992, 0.8347, 0.6122], ["N", 0.0058, 0.336, 0.6101], ["Ga", 0.1683, 0.6676, 0.567], ["Ga", 0.333, 0.9977, 0.5658], ["Ga", 0.1635, 0.1663, 0.5669], ["Ga", 0.3345, 0.5007, 0.567], ["Ga", 0.5009, 0.8333, 0.5672], ["Ga", 0.5029, 0.3361, 0.5658], ["Ga", 0.6682, 0.6684, 0.5683], ["Ga", 0.8339, 0.0001, 0.5678], ["Ga", 0.6681, 0.1672, 0.5673], ["Ga", 0.833, 0.5008, 0.5668], ["Ga", 0.999, 0.8334, 0.5683], ["Ga", 0.0002, 0.333, 0.5669], ["N", 0.0, 0.5, 0.5529], ["N", 0.1667, 0.8333, 0.5529], ["N", 0.0, 0.0, 0.5529], ["N", 0.1667, 0.3333, 0.5529], ["N", 0.3333, 0.6667, 0.5529], ["N", 0.3333, 0.1667, 0.5529], ["N", 0.5, 0.5, 0.5529], ["N", 0.6667, 0.8333, 0.5529], ["N", 0.5, 0.0, 0.5529], ["N", 0.6667, 0.3333, 0.5529], ["N", 0.8333, 0.6667, 0.5529], ["N", 0.8333, 0.1667, 0.5529], ["Ga", 0.0, 0.5, 0.5093], ["Ga", 0.1667, 0.8333, 0.5093], ["Ga", 0.0, 0.0, 0.5093], ["Ga", 0.1667, 0.3333, 0.5093], ["Ga", 0.3333, 0.6667, 0.5093], ["Ga", 0.3333, 0.1667, 0.5093], ["Ga", 0.5, 0.5, 0.5093], ["Ga", 0.6667, 0.8333, 0.5093], ["Ga", 0.5, 0.0, 0.5093], ["Ga", 0.6667, 0.3333, 0.5093], ["Ga", 0.8333, 0.6667, 0.5093], ["Ga", 0.8333, 0.1667, 0.5093], ["N", 0.1667, 0.6667, 0.4951], ["N", 0.3333, 1.0, 0.4951], ["N", 0.1667, 0.1667, 0.4951], ["N", 0.3333, 0.5, 0.4951], ["N", 0.5, 0.8333, 0.4951], ["N", 0.5, 0.3333, 0.4951], ["N", 0.6667, 0.6667, 0.4951], ["N", 0.8333, 1.0, 0.4951], ["N", 0.6667, 0.1667, 0.4951], ["N", 0.8333, 0.5, 0.4951], ["N", 0.0, 0.8333, 0.4951], ["N", 1.0, 0.3333, 0.4951], ["Ga", 0.1667, 0.6667, 0.4515], ["Ga", 0.3333, 1.0, 0.4515], ["Ga", 0.1667, 0.1667, 0.4515], ["Ga", 0.3333, 0.5, 0.4515], ["Ga", 0.5, 0.8333, 0.4515], ["Ga", 0.5, 0.3333, 0.4515], ["Ga", 0.6667, 0.6667, 0.4515], ["Ga", 0.8333, 1.0, 0.4515], ["Ga", 0.6667, 0.1667, 0.4515], ["Ga", 0.8333, 0.5, 0.4515], ["Ga", 0.0, 0.8333, 0.4515], ["Ga", 1.0, 0.3333, 0.4515], ["N", 0.0, 0.5, 0.4372], ["N", 0.1667, 0.8333, 0.4372], ["N", 0.0, 0.0, 0.4372], ["N", 0.1667, 0.3333, 0.4372], ["N", 0.3333, 0.6667, 0.4372], ["N", 0.3333, 0.1667, 0.4372], ["N", 0.5, 0.5, 0.4372], ["N", 0.6667, 0.8333, 0.4372], ["N", 0.5, 0.0, 0.4372], ["N", 0.6667, 0.3333, 0.4372], ["N", 0.8333, 0.6667, 0.4372], ["N", 0.8333, 0.1667, 0.4372], ["Ga", 0.0, 0.5, 0.3936], ["Ga", 0.1667, 0.8333, 0.3936], ["Ga", 0.0, 0.0, 0.3936], ["Ga", 0.1667, 0.3333, 0.3936], ["Ga", 0.3333, 0.6667, 0.3936], ["Ga", 0.3333, 0.1667, 0.3936], ["Ga", 0.5, 0.5, 0.3936], ["Ga", 0.6667, 0.8333, 0.3936], ["Ga", 0.5, 0.0, 0.3936], ["Ga", 0.6667, 0.3333, 0.3936], ["Ga", 0.8333, 0.6667, 0.3936], ["Ga", 0.8333, 0.1667, 0.3936], ["N", 0.1667, 0.6667, 0.3794], ["N", 0.3333, 1.0, 0.3794], ["N", 0.1667, 0.1667, 0.3794], ["N", 0.3333, 0.5, 0.3794], ["N", 0.5, 0.8333, 0.3794], ["N", 0.5, 0.3333, 0.3794], ["N", 0.6667, 0.6667, 0.3794], ["N", 0.8333, 1.0, 0.3794], ["N", 0.6667, 0.1667, 0.3794], ["N", 0.8333, 0.5, 0.3794], ["N", 0.0, 0.8333, 0.3794], ["N", 1.0, 0.3333, 0.3794], ["H", 0.3333, 1.0, 0.3566], ["H", 0.1667, 0.1667, 0.3566], ["H", 0.3333, 0.5, 0.3566], ["H", 0.5, 0.8333, 0.3566], ["H", 0.6667, 0.6667, 0.3566], ["H", 0.6667, 0.1667, 0.3566], ["H", 0.8333, 0.5, 0.3566], ["H", 0.0, 0.8333, 0.3566], ["H", 1.0, 0.3333, 0.3566], ["Ga", 0.0022, 0.5029, 0.9999], ["Ga", 0.1683, 0.8346, 0.9991], ["Ga", 0.9984, 0.0038, 0.9969], ["Ga", 0.1726, 0.335, 0.0029], ["Ga", 0.3314, 0.666, 0.0003], ["Ga", 0.3345, 0.1701, 0.9996], ["Ga", 0.5029, 0.5061, 0.9995], ["Ga", 0.6709, 0.8396, 0.9985], ["Ga", 0.5013, 0.0011, 0.0096], ["Ga", 0.6666, 0.3383, 0.9996], ["Ga", 0.8381, 0.6703, 0.9987], ["Ga", 0.8294, 0.1692, 0.0011], ["N", 0.168, 0.6691, 0.0148], ["N", 0.3337, 0.0024, 0.0143], ["N", 0.1664, 0.1642, 0.0146], ["N", 0.3379, 0.5044, 0.0156], ["N", 0.5005, 0.8329, 0.0145], ["N", 0.4992, 0.3369, 0.0139], ["N", 0.6723, 0.6732, 0.0135], ["N", 0.8339, 0.0037, 0.0142], ["N", 0.6646, 0.1724, 0.016], ["N", 0.8348, 0.5015, 0.0139], ["N", 0.0024, 0.839, 0.0128], ["N", 0.0012, 0.3345, 0.0138], ["Ga", 0.1668, 0.667, 0.0578], ["Ga", 0.3308, 0.0001, 0.0587], ["Ga", 0.1659, 0.1652, 0.0578], ["Ga", 0.3347, 0.5007, 0.0584], ["Ga", 0.5003, 0.8306, 0.0588], ["Ga", 0.4998, 0.3341, 0.0575], ["Ga", 0.6679, 0.6676, 0.0572], ["Ga", 0.8339, 0.9999, 0.0574], ["Ga", 0.6686, 0.1697, 0.0594], ["Ga", 0.8338, 0.5007, 0.0575], ["Ga", 0.9998, 0.8343, 0.0568], ["Ga", 0.0004, 0.334, 0.0578], ["N", 0.0, 0.5, 0.0721], ["N", 0.1667, 0.8333, 0.0721], ["N", 0.0, 0.0, 0.0721], ["N", 0.1667, 0.3333, 0.0721], ["N", 0.3333, 0.6667, 0.0721], ["N", 0.3333, 0.1667, 0.0721], ["N", 0.5, 0.5, 0.0721], ["N", 0.6667, 0.8333, 0.0721], ["N", 0.5, 0.0, 0.0721], ["N", 0.6667, 0.3333, 0.0721], ["N", 0.8333, 0.6667, 0.0721], ["N", 0.8333, 0.1667, 0.0721], ["Ga", 0.0, 0.5, 0.1157], ["Ga", 0.1667, 0.8333, 0.1157], ["Ga", 0.0, 0.0, 0.1157], ["Ga", 0.1667, 0.3333, 0.1157], ["Ga", 0.3333, 0.6667, 0.1157], ["Ga", 0.3333, 0.1667, 0.1157], ["Ga", 0.5, 0.5, 0.1157], ["Ga", 0.6667, 0.8333, 0.1157], ["Ga", 0.5, 0.0, 0.1157], ["Ga", 0.6667, 0.3333, 0.1157], ["Ga", 0.8333, 0.6667, 0.1157], ["Ga", 0.8333, 0.1667, 0.1157], ["N", 0.1667, 0.6667, 0.13], ["N", 0.3333, 1.0, 0.13], ["N", 0.1667, 0.1667, 0.13], ["N", 0.3333, 0.5, 0.13], ["N", 0.5, 0.8333, 0.13], ["N", 0.5, 0.3333, 0.13], ["N", 0.6667, 0.6667, 0.13], ["N", 0.8333, 1.0, 0.13], ["N", 0.6667, 0.1667, 0.13], ["N", 0.8333, 0.5, 0.13], ["N", 0.0, 0.8333, 0.13], ["N", 1.0, 0.3333, 0.13], ["Ga", 0.1667, 0.6667, 0.1736], ["Ga", 0.3333, 1.0, 0.1736], ["Ga", 0.1667, 0.1667, 0.1736], ["Ga", 0.3333, 0.5, 0.1736], ["Ga", 0.5, 0.8333, 0.1736], ["Ga", 0.5, 0.3333, 0.1736], ["Ga", 0.6667, 0.6667, 0.1736], ["Ga", 0.8333, 1.0, 0.1736], ["Ga", 0.6667, 0.1667, 0.1736], ["Ga", 0.8333, 0.5, 0.1736], ["Ga", 0.0, 0.8333, 0.1736], ["Ga", 1.0, 0.3333, 0.1736], ["N", 0.0, 0.5, 0.1878], ["N", 0.1667, 0.8333, 0.1878], ["N", 0.0, 0.0, 0.1878], ["N", 0.1667, 0.3333, 0.1878], ["N", 0.3333, 0.6667, 0.1878], ["N", 0.3333, 0.1667, 0.1878], ["N", 0.5, 0.5, 0.1878], ["N", 0.6667, 0.8333, 0.1878], ["N", 0.5, 0.0, 0.1878], ["N", 0.6667, 0.3333, 0.1878], ["N", 0.8333, 0.6667, 0.1878], ["N", 0.8333, 0.1667, 0.1878], ["Ga", 0.0, 0.5, 0.2314], ["Ga", 0.1667, 0.8333, 0.2314], ["Ga", 0.0, 0.0, 0.2314], ["Ga", 0.1667, 0.3333, 0.2314], ["Ga", 0.3333, 0.6667, 0.2314], ["Ga", 0.3333, 0.1667, 0.2314], ["Ga", 0.5, 0.5, 0.2314], ["Ga", 0.6667, 0.8333, 0.2314], ["Ga", 0.5, 0.0, 0.2314], ["Ga", 0.6667, 0.3333, 0.2314], ["Ga", 0.8333, 0.6667, 0.2314], ["Ga", 0.8333, 0.1667, 0.2314], ["N", 0.1667, 0.6667, 0.2457], ["N", 0.3333, 1.0, 0.2457], ["N", 0.1667, 0.1667, 0.2457], ["N", 0.3333, 0.5, 0.2457], ["N", 0.5, 0.8333, 0.2457], ["N", 0.5, 0.3333, 0.2457], ["N", 0.6667, 0.6667, 0.2457], ["N", 0.8333, 1.0, 0.2457], ["N", 0.6667, 0.1667, 0.2457], ["N", 0.8333, 0.5, 0.2457], ["N", 0.0, 0.8333, 0.2457], ["N", 1.0, 0.3333, 0.2457], ["H", 0.3333, 1.0, 0.2684], ["H", 0.1667, 0.1667, 0.2684], ["H", 0.3333, 0.5, 0.2684], ["H", 0.5, 0.8333, 0.2684], ["H", 0.6667, 0.6667, 0.2684], ["H", 0.6667, 0.1667, 0.2684], ["H", 0.8333, 0.5, 0.2684], ["H", 0.0, 0.8333, 0.2684], ["H", 1.0, 0.3333, 0.2684], ["O", 0.2519, 0.1703, 0.8937], ["O", 0.2736, 0.2714, 0.7851], ["Zr", 0.029, 0.3619, 0.6882], ["O", 0.1282, 0.5993, 0.9064], ["Zr", 0.2831, 0.5908, 0.7788], ["O", 0.286, 0.0767, 0.7558], ["O", 0.6496, 0.3417, 0.9587], ["O", 0.4546, 0.6977, 0.7177], ["O", 0.5827, 0.1276, 0.7755], ["O", 0.8123, 0.0138, 0.8426], ["O", 0.8551, 0.6542, 0.9574], ["Zr", 0.5905, 0.1408, 0.73], ["O", 0.9001, 0.5724, 0.8078], ["N", 0.9512, 0.2307, 0.7241], ["Zr", 0.5145, 0.6949, 0.9324], ["Zr", 0.1195, 0.7398, 0.8137], ["O", 0.6202, 0.4018, 0.841], ["Zr", 0.1661, 0.4736, 0.9347], ["O", 0.3736, 0.6707, 0.6653], ["Zr", 0.5964, 0.7536, 0.752], ["O", 0.7725, 0.8344, 0.7242], ["O", 0.0787, 0.8638, 0.9029], ["La", 0.9265, 0.4459, 0.7558], ["O", 0.0722, 0.5347, 0.7153], ["O", 0.0979, 0.3874, 0.7779], ["O", 0.4719, 0.9993, 0.663], ["Zr", 0.6692, 0.4546, 0.6971], ["O", 0.1732, 0.7738, 0.856], ["O", 0.7756, 0.1602, 0.962], ["Zr", 0.0385, 0.6888, 0.9316], ["N", 0.3495, 0.1682, 0.8363], ["La", 0.1016, 0.3011, 0.8297], ["Zr", 0.5336, 0.2216, 0.8139], ["Zr", 0.0183, 0.6635, 0.6901], ["O", 0.3249, 0.4274, 0.852], ["O", 0.3361, 0.5316, 0.9092], ["Zr", 0.2255, 0.9747, 0.8704], ["O", 0.6612, 0.8582, 0.9577], ["Zr", 0.675, 0.5069, 0.9326], ["Zr", 0.4134, 0.3256, 0.868], ["O", 0.6407, 0.6455, 0.907], ["Zr", 0.6444, 0.9868, 0.8724], ["O", 0.0147, 0.0874, 0.7924], ["O", 0.8483, 0.5725, 0.9027], ["La", 0.5093, 0.1322, 0.9293], ["O", 0.3281, 0.1573, 0.9581], ["O", 0.4846, 0.2636, 0.7183], ["Zr", 0.3887, 0.5182, 0.6934], ["Zr", 0.5054, 0.8737, 0.6888], ["La", 0.8537, 0.7965, 0.8843], ["O", 0.5381, 0.5396, 0.9589], ["O", 0.7657, 0.7235, 0.7764], ["Zr", 0.7216, 0.5668, 0.8075], ["O", 0.784, 0.9547, 0.8984], ["O", 0.997, 0.502, 0.6623], ["O", 0.1111, 0.8332, 0.7226], ["Zr", 0.5279, 0.9398, 0.8014], ["O", 0.029, 0.028, 0.7297], ["O", 0.7111, 0.1581, 0.8996], ["Zr", 0.8485, 0.9156, 0.8116], ["O", 0.0642, 0.9447, 0.8372], ["O", 0.7477, 0.3402, 0.7214], ["O", 0.1791, 0.8269, 0.9588], ["O", 0.028, 0.517, 0.959], ["Zr", 0.8486, 0.028, 0.6996], ["O", 0.0512, 0.8525, 0.7817], ["Zr", 0.8547, 0.0842, 0.9337], ["O", 0.0077, 0.0165, 0.6699], ["O", 0.141, 0.6672, 0.7697], ["O", 0.6493, 0.3307, 0.6646], ["O", 0.8656, 0.6146, 0.7256], ["La", 0.8047, 0.3721, 0.8722], ["O", 0.5565, 0.3403, 0.9023], ["O", 0.1981, 0.3788, 0.6661], ["O", 0.396, 0.9635, 0.7185], ["La", 0.3116, 0.6623, 0.8693], ["O", 0.2153, 0.347, 0.9625], ["Zr", 0.2004, 0.0616, 0.7989], ["O", 0.8347, 0.6298, 0.6688], ["O", 0.1546, 0.8303, 0.6659], ["O", 0.5586, 0.5312, 0.7234], ["N", 0.3106, 0.9317, 0.8024], ["O", 0.4587, 0.5678, 0.7747], ["Zr", 0.4274, 0.3621, 0.7515], ["O", 0.2291, 0.6129, 0.8189], ["O", 0.628, 0.1359, 0.8358], ["O", 0.506, 0.8264, 0.9005], ["Zr", 0.2741, 0.8763, 0.7556], ["O", 0.8779, 0.1875, 0.666], ["N", 0.9931, 0.0356, 0.9549], ["Zr", 0.9288, 0.8114, 0.7432], ["O", 0.7641, 0.7257, 0.8359], ["O", 0.5957, 0.3879, 0.7824], ["La", 0.232, 0.0572, 0.6995], ["O", 0.9849, 0.3835, 0.8504], ["O", 0.3366, 0.6447, 0.9597], ["Zr", 0.1768, 0.1792, 0.9365], ["O", 0.5111, 0.482, 0.6663], ["O", 0.6924, 0.9118, 0.7858], ["O", 0.407, 0.0152, 0.8865], ["N", 0.4236, 0.7997, 0.7683], ["O", 0.5072, 0.8472, 0.8407], ["N", 0.2666, 0.3522, 0.7248], ["Zr", 0.0939, 0.2227, 0.7512], ["O", 0.0397, 0.2593, 0.9187], ["O", 0.6795, 0.8879, 0.6666], ["N", 0.6611, 0.0104, 0.7175]]}, "structure_after_r2scan": {"lattice_angstrom": [[9.567, 5.524, 0.0], [-9.567, 5.524, 0.0], [0.0, 0.0, 44.887]], "sites_fractional": [["Ga", 0.9987, 0.4983, 0.6218], ["Ga", 0.1636, 0.83, 0.6254], ["Ga", 0.9955, 0.9964, 0.6291], ["Ga", 0.1707, 0.3385, 0.6251], ["Ga", 0.336, 0.6655, 0.6246], ["Ga", 0.3348, 0.1677, 0.6163], ["Ga", 0.5022, 0.4986, 0.6256], ["Ga", 0.6668, 0.8384, 0.6268], ["Ga", 0.4989, 0.0013, 0.6241], ["Ga", 0.6683, 0.3312, 0.6253], ["Ga", 0.8313, 0.661, 0.6273], ["Ga", 0.8361, 0.1658, 0.6257], ["N", 0.1694, 0.6672, 0.6105], ["N", 0.3286, 0.9975, 0.6096], ["N", 0.1647, 0.1661, 0.6122], ["N", 0.3376, 0.4995, 0.6102], ["N", 0.5005, 0.8343, 0.6103], ["N", 0.5025, 0.334, 0.6096], ["N", 0.6678, 0.6689, 0.6128], ["N", 0.8354, 0.9999, 0.6112], ["N", 0.6693, 0.1659, 0.611], ["N", 0.8311, 0.4984, 0.6098], ["N", 0.9961, 0.8313, 0.612], ["N", 0.0025, 0.332, 0.61], ["Ga", 0.1678, 0.6672, 0.5672], ["Ga", 0.3326, 0.9974, 0.5661], ["Ga", 0.1633, 0.1661, 0.5672], ["Ga", 0.3341, 0.5002, 0.5672], ["Ga", 0.5007, 0.8332, 0.5674], ["Ga", 0.5026, 0.3358, 0.5662], ["Ga", 0.6677, 0.668, 0.5685], ["Ga", 0.8334, 0.9997, 0.5681], ["Ga", 0.6678, 0.1669, 0.5676], ["Ga", 0.8327, 0.5005, 0.567], ["Ga", 0.9986, 0.833, 0.5684], ["Ga", 0.9999, 0.3326, 0.567], ["N", 0.0, 0.5, 0.5529], ["N", 0.1667, 0.8333, 0.5529], ["N", 0.0, 0.0, 0.5529], ["N", 0.1667, 0.3333, 0.5529], ["N", 0.3333, 0.6667, 0.5529], ["N", 0.3333, 0.1667, 0.5529], ["N", 0.5, 0.5, 0.5529], ["N", 0.6667, 0.8333, 0.5529], ["N", 0.5, 0.0, 0.5529], ["N", 0.6667, 0.3333, 0.5529], ["N", 0.8333, 0.6667, 0.5529], ["N", 0.8333, 0.1667, 0.5529], ["Ga", 0.0, 0.5, 0.5093], ["Ga", 0.1667, 0.8333, 0.5093], ["Ga", 0.0, 0.0, 0.5093], ["Ga", 0.1667, 0.3333, 0.5093], ["Ga", 0.3333, 0.6667, 0.5093], ["Ga", 0.3333, 0.1667, 0.5093], ["Ga", 0.5, 0.5, 0.5093], ["Ga", 0.6667, 0.8333, 0.5093], ["Ga", 0.5, 0.0, 0.5093], ["Ga", 0.6667, 0.3333, 0.5093], ["Ga", 0.8333, 0.6667, 0.5093], ["Ga", 0.8333, 0.1667, 0.5093], ["N", 0.1667, 0.6667, 0.4951], ["N", 0.3333, 1.0, 0.4951], ["N", 0.1667, 0.1667, 0.4951], ["N", 0.3333, 0.5, 0.4951], ["N", 0.5, 0.8333, 0.4951], ["N", 0.5, 0.3333, 0.4951], ["N", 0.6667, 0.6667, 0.4951], ["N", 0.8333, 1.0, 0.4951], ["N", 0.6667, 0.1667, 0.4951], ["N", 0.8333, 0.5, 0.4951], ["N", 0.0, 0.8333, 0.4951], ["N", 1.0, 0.3333, 0.4951], ["Ga", 0.1667, 0.6667, 0.4515], ["Ga", 0.3333, 1.0, 0.4515], ["Ga", 0.1667, 0.1667, 0.4515], ["Ga", 0.3333, 0.5, 0.4515], ["Ga", 0.5, 0.8333, 0.4515], ["Ga", 0.5, 0.3333, 0.4515], ["Ga", 0.6667, 0.6667, 0.4515], ["Ga", 0.8333, 1.0, 0.4515], ["Ga", 0.6667, 0.1667, 0.4515], ["Ga", 0.8333, 0.5, 0.4515], ["Ga", 0.0, 0.8333, 0.4515], ["Ga", 1.0, 0.3333, 0.4515], ["N", 0.0, 0.5, 0.4372], ["N", 0.1667, 0.8333, 0.4372], ["N", 0.0, 0.0, 0.4372], ["N", 0.1667, 0.3333, 0.4372], ["N", 0.3333, 0.6667, 0.4372], ["N", 0.3333, 0.1667, 0.4372], ["N", 0.5, 0.5, 0.4372], ["N", 0.6667, 0.8333, 0.4372], ["N", 0.5, 0.0, 0.4372], ["N", 0.6667, 0.3333, 0.4372], ["N", 0.8333, 0.6667, 0.4372], ["N", 0.8333, 0.1667, 0.4372], ["Ga", 0.0, 0.5, 0.3936], ["Ga", 0.1667, 0.8333, 0.3936], ["Ga", 0.0, 0.0, 0.3936], ["Ga", 0.1667, 0.3333, 0.3936], ["Ga", 0.3333, 0.6667, 0.3936], ["Ga", 0.3333, 0.1667, 0.3936], ["Ga", 0.5, 0.5, 0.3936], ["Ga", 0.6667, 0.8333, 0.3936], ["Ga", 0.5, 0.0, 0.3936], ["Ga", 0.6667, 0.3333, 0.3936], ["Ga", 0.8333, 0.6667, 0.3936], ["Ga", 0.8333, 0.1667, 0.3936], ["N", 0.1667, 0.6667, 0.3794], ["N", 0.3333, 1.0, 0.3794], ["N", 0.1667, 0.1667, 0.3794], ["N", 0.3333, 0.5, 0.3794], ["N", 0.5, 0.8333, 0.3794], ["N", 0.5, 0.3333, 0.3794], ["N", 0.6667, 0.6667, 0.3794], ["N", 0.8333, 1.0, 0.3794], ["N", 0.6667, 0.1667, 0.3794], ["N", 0.8333, 0.5, 0.3794], ["N", 0.0, 0.8333, 0.3794], ["N", 1.0, 0.3333, 0.3794], ["H", 0.3333, 1.0, 0.3566], ["H", 0.1667, 0.1667, 0.3566], ["H", 0.3333, 0.5, 0.3566], ["H", 0.5, 0.8333, 0.3566], ["H", 0.6667, 0.6667, 0.3566], ["H", 0.6667, 0.1667, 0.3566], ["H", 0.8333, 0.5, 0.3566], ["H", 0.0, 0.8333, 0.3566], ["H", 1.0, 0.3333, 0.3566], ["Ga", 0.0001, 0.5001, 0.9998], ["Ga", 0.1657, 0.8314, 0.9987], ["Ga", 0.9961, 0.0009, 0.9971], ["Ga", 0.1709, 0.3327, 0.0029], ["Ga", 0.3293, 0.6631, 1.0], ["Ga", 0.3324, 0.1681, 0.9997], ["Ga", 0.5009, 0.5033, 0.9996], ["Ga", 0.6693, 0.8368, 0.9981], ["Ga", 0.5011, 0.9996, 0.0091], ["Ga", 0.6643, 0.3352, 0.9992], ["Ga", 0.8358, 0.6669, 0.9983], ["Ga", 0.8279, 0.1667, 0.0009], ["N", 0.1665, 0.6668, 0.0147], ["N", 0.3324, 0.9998, 0.014], ["N", 0.1647, 0.1621, 0.0148], ["N", 0.3364, 0.5023, 0.0156], ["N", 0.4991, 0.8308, 0.0142], ["N", 0.4979, 0.3348, 0.0141], ["N", 0.6709, 0.671, 0.0135], ["N", 0.8316, 0.0011, 0.0143], ["N", 0.6639, 0.1708, 0.016], ["N", 0.8328, 0.4988, 0.0139], ["N", 0.0002, 0.8357, 0.0129], ["N", 0.9997, 0.3322, 0.0139], ["Ga", 0.1666, 0.6666, 0.0576], ["Ga", 0.3306, 0.9999, 0.0584], ["Ga", 0.1656, 0.165, 0.0578], ["Ga", 0.3345, 0.5005, 0.0583], ["Ga", 0.5002, 0.8303, 0.0584], ["Ga", 0.4997, 0.3339, 0.0574], ["Ga", 0.668, 0.6674, 0.0569], ["Ga", 0.8336, 0.9996, 0.0573], ["Ga", 0.6684, 0.1696, 0.0592], ["Ga", 0.8335, 0.5004, 0.0573], ["Ga", 0.9993, 0.8338, 0.0566], ["Ga", 0.0001, 0.3337, 0.0576], ["N", 0.0, 0.5, 0.0721], ["N", 0.1667, 0.8333, 0.0721], ["N", 0.0, 0.0, 0.0721], ["N", 0.1667, 0.3333, 0.0721], ["N", 0.3333, 0.6667, 0.0721], ["N", 0.3333, 0.1667, 0.0721], ["N", 0.5, 0.5, 0.0721], ["N", 0.6667, 0.8333, 0.0721], ["N", 0.5, 0.0, 0.0721], ["N", 0.6667, 0.3333, 0.0721], ["N", 0.8333, 0.6667, 0.0721], ["N", 0.8333, 0.1667, 0.0721], ["Ga", 0.0, 0.5, 0.1157], ["Ga", 0.1667, 0.8333, 0.1157], ["Ga", 0.0, 0.0, 0.1157], ["Ga", 0.1667, 0.3333, 0.1157], ["Ga", 0.3333, 0.6667, 0.1157], ["Ga", 0.3333, 0.1667, 0.1157], ["Ga", 0.5, 0.5, 0.1157], ["Ga", 0.6667, 0.8333, 0.1157], ["Ga", 0.5, 0.0, 0.1157], ["Ga", 0.6667, 0.3333, 0.1157], ["Ga", 0.8333, 0.6667, 0.1157], ["Ga", 0.8333, 0.1667, 0.1157], ["N", 0.1667, 0.6667, 0.13], ["N", 0.3333, 1.0, 0.13], ["N", 0.1667, 0.1667, 0.13], ["N", 0.3333, 0.5, 0.13], ["N", 0.5, 0.8333, 0.13], ["N", 0.5, 0.3333, 0.13], ["N", 0.6667, 0.6667, 0.13], ["N", 0.8333, 1.0, 0.13], ["N", 0.6667, 0.1667, 0.13], ["N", 0.8333, 0.5, 0.13], ["N", 0.0, 0.8333, 0.13], ["N", 1.0, 0.3333, 0.13], ["Ga", 0.1667, 0.6667, 0.1736], ["Ga", 0.3333, 1.0, 0.1736], ["Ga", 0.1667, 0.1667, 0.1736], ["Ga", 0.3333, 0.5, 0.1736], ["Ga", 0.5, 0.8333, 0.1736], ["Ga", 0.5, 0.3333, 0.1736], ["Ga", 0.6667, 0.6667, 0.1736], ["Ga", 0.8333, 1.0, 0.1736], ["Ga", 0.6667, 0.1667, 0.1736], ["Ga", 0.8333, 0.5, 0.1736], ["Ga", 0.0, 0.8333, 0.1736], ["Ga", 1.0, 0.3333, 0.1736], ["N", 0.0, 0.5, 0.1878], ["N", 0.1667, 0.8333, 0.1878], ["N", 0.0, 0.0, 0.1878], ["N", 0.1667, 0.3333, 0.1878], ["N", 0.3333, 0.6667, 0.1878], ["N", 0.3333, 0.1667, 0.1878], ["N", 0.5, 0.5, 0.1878], ["N", 0.6667, 0.8333, 0.1878], ["N", 0.5, 0.0, 0.1878], ["N", 0.6667, 0.3333, 0.1878], ["N", 0.8333, 0.6667, 0.1878], ["N", 0.8333, 0.1667, 0.1878], ["Ga", 0.0, 0.5, 0.2314], ["Ga", 0.1667, 0.8333, 0.2314], ["Ga", 0.0, 0.0, 0.2314], ["Ga", 0.1667, 0.3333, 0.2314], ["Ga", 0.3333, 0.6667, 0.2314], ["Ga", 0.3333, 0.1667, 0.2314], ["Ga", 0.5, 0.5, 0.2314], ["Ga", 0.6667, 0.8333, 0.2314], ["Ga", 0.5, 0.0, 0.2314], ["Ga", 0.6667, 0.3333, 0.2314], ["Ga", 0.8333, 0.6667, 0.2314], ["Ga", 0.8333, 0.1667, 0.2314], ["N", 0.1667, 0.6667, 0.2457], ["N", 0.3333, 1.0, 0.2457], ["N", 0.1667, 0.1667, 0.2457], ["N", 0.3333, 0.5, 0.2457], ["N", 0.5, 0.8333, 0.2457], ["N", 0.5, 0.3333, 0.2457], ["N", 0.6667, 0.6667, 0.2457], ["N", 0.8333, 1.0, 0.2457], ["N", 0.6667, 0.1667, 0.2457], ["N", 0.8333, 0.5, 0.2457], ["N", 0.0, 0.8333, 0.2457], ["N", 1.0, 0.3333, 0.2457], ["H", 0.3333, 1.0, 0.2684], ["H", 0.1667, 0.1667, 0.2684], ["H", 0.3333, 0.5, 0.2684], ["H", 0.5, 0.8333, 0.2684], ["H", 0.6667, 0.6667, 0.2684], ["H", 0.6667, 0.1667, 0.2684], ["H", 0.8333, 0.5, 0.2684], ["H", 0.0, 0.8333, 0.2684], ["H", 1.0, 0.3333, 0.2684], ["O", 0.2413, 0.152, 0.8943], ["O", 0.2494, 0.2498, 0.784], ["Zr", 0.0198, 0.3497, 0.6896], ["O", 0.1249, 0.5932, 0.907], ["Zr", 0.2575, 0.5662, 0.7791], ["O", 0.2671, 0.0552, 0.7556], ["O", 0.6416, 0.332, 0.9586], ["O", 0.4372, 0.6872, 0.7174], ["O", 0.5628, 0.1085, 0.7761], ["O", 0.8017, 0.0055, 0.842], ["O", 0.8471, 0.6447, 0.9574], ["Zr", 0.5633, 0.1241, 0.7308], ["O", 0.8749, 0.5529, 0.8083], ["N", 0.9305, 0.214, 0.7244], ["Zr", 0.5072, 0.6856, 0.9321], ["Zr", 0.095, 0.7192, 0.8144], ["O", 0.5931, 0.3832, 0.8406], ["Zr", 0.1591, 0.4656, 0.9347], ["O", 0.3629, 0.6621, 0.6648], ["Zr", 0.5733, 0.7332, 0.7522], ["O", 0.7507, 0.821, 0.7246], ["O", 0.0639, 0.8484, 0.9022], ["La", 0.9024, 0.4263, 0.7568], ["O", 0.0488, 0.5174, 0.7162], ["O", 0.0659, 0.3616, 0.7797], ["O", 0.4589, 0.9919, 0.6631], ["Zr", 0.6505, 0.4413, 0.698], ["O", 0.1616, 0.7564, 0.8559], ["O", 0.7708, 0.1514, 0.9622], ["Zr", 0.0299, 0.6802, 0.931], ["N", 0.3252, 0.1479, 0.8361], ["La", 0.0682, 0.275, 0.8312], ["Zr", 0.5105, 0.2008, 0.8137], ["Zr", 0.0011, 0.648, 0.6899], ["O", 0.2945, 0.4017, 0.8527], ["O", 0.3299, 0.5198, 0.9097], ["Zr", 0.212, 0.9566, 0.8697], ["O", 0.6587, 0.8513, 0.9573], ["Zr", 0.6666, 0.4973, 0.9324], ["Zr", 0.3928, 0.3084, 0.8675], ["O", 0.6322, 0.6346, 0.907], ["Zr", 0.6326, 0.9747, 0.8722], ["O", 0.9923, 0.0614, 0.7921], ["O", 0.8379, 0.5598, 0.9027], ["La", 0.4931, 0.1224, 0.9284], ["O", 0.3202, 0.1519, 0.9586], ["O", 0.4587, 0.2503, 0.7172], ["Zr", 0.3751, 0.5097, 0.6934], ["Zr", 0.4877, 0.8631, 0.6889], ["La", 0.8412, 0.7826, 0.8827], ["O", 0.5327, 0.5325, 0.9592], ["O", 0.7458, 0.7054, 0.776], ["Zr", 0.6957, 0.5474, 0.8071], ["O", 0.7784, 0.9464, 0.8976], ["O", 0.994, 0.4928, 0.6624], ["O", 0.0882, 0.8127, 0.7222], ["Zr", 0.4981, 0.9173, 0.8012], ["O", 0.0089, 0.0117, 0.7297], ["O", 0.6959, 0.1437, 0.8999], ["Zr", 0.82, 0.8953, 0.8108], ["O", 0.0459, 0.91, 0.8362], ["O", 0.7193, 0.3231, 0.7235], ["O", 0.169, 0.8185, 0.9586], ["O", 0.0215, 0.5081, 0.9591], ["Zr", 0.8302, 0.0145, 0.7], ["O", 0.0363, 0.8308, 0.78], ["Zr", 0.8448, 0.0711, 0.9337], ["O", 0.9985, 0.0065, 0.6698], ["O", 0.1166, 0.644, 0.7705], ["O", 0.6478, 0.3276, 0.6649], ["O", 0.8415, 0.5975, 0.7245], ["La", 0.7769, 0.3551, 0.8719], ["O", 0.5447, 0.3303, 0.902], ["O", 0.1892, 0.3677, 0.6663], ["O", 0.3731, 0.9411, 0.7184], ["La", 0.3008, 0.6467, 0.8687], ["O", 0.2086, 0.3407, 0.9628], ["Zr", 0.1785, 0.0401, 0.7981], ["O", 0.8258, 0.6236, 0.6681], ["O", 0.142, 0.8181, 0.666], ["O", 0.5378, 0.5196, 0.724], ["N", 0.2922, 0.9131, 0.8023], ["O", 0.4368, 0.5474, 0.7755], ["Zr", 0.4042, 0.3491, 0.7516], ["O", 0.2067, 0.5911, 0.8191], ["O", 0.6075, 0.1227, 0.8371], ["O", 0.4989, 0.8133, 0.9001], ["Zr", 0.2484, 0.8521, 0.7557], ["O", 0.8705, 0.1803, 0.6662], ["N", 0.9872, 0.0277, 0.9554], ["Zr", 0.9064, 0.7937, 0.7428], ["O", 0.7367, 0.7076, 0.8352], ["O", 0.5701, 0.3685, 0.7821], ["La", 0.209, 0.0345, 0.6995], ["O", 0.9594, 0.3645, 0.8515], ["O", 0.3317, 0.6401, 0.9595], ["Zr", 0.1676, 0.1715, 0.9365], ["O", 0.5021, 0.4765, 0.6666], ["O", 0.6666, 0.8916, 0.7856], ["O", 0.3919, 0.9952, 0.8866], ["N", 0.3983, 0.775, 0.7682], ["O", 0.4961, 0.8331, 0.8406], ["N", 0.2433, 0.3515, 0.7262], ["Zr", 0.071, 0.206, 0.7518], ["O", 0.0327, 0.2489, 0.919], ["O", 0.6665, 0.8798, 0.6668], ["N", 0.6431, 0.0023, 0.7171]]}, "definitions": "The barrier for holes is the channel's valence edge less the insulator's, and that for electrons is the insulator's conduction edge less the channel's. By our own rule, the glass's valence edge passes over one filled level for every 20 anions, which in oxides usually puts it 0.2 to 0.7 eV under the highest, and with nitrogen can put it further. Its conduction edge passes over up to as many empty levels that are spread over fewer than ten atoms.", "run_times": ["r²SCAN and HSE06 on the channel's crystal (4 atoms): 11 s on 16 vCPUs (Intel Xeon).", "melt, quench and vibrations of the glass with PET-MAD, 6 runs (98 atoms): 2,996 to 3,980 s each on 4 vCPUs (AMD EPYC).", "r²SCAN relaxation of the glass in the DFT code, 6 runs (98 atoms): 224 to 874 s each on 16 vCPUs (Intel Xeon).", "levels of the glass in the DFT code, once with HSE06 and twice with dielectric-dependent PBE0, 6 runs (98 atoms): 295 to 595 s each on 16 vCPUs (Intel Xeon).", "melt and quench of the insulator on the channel with PET-MAD, 10 runs (275 atoms): 1,145 to 1,849 s each on 16 vCPUs (AMD EPYC).", "r²SCAN relaxation of the stack in the DFT code, 10 runs (365 atoms): 373 to 1,210 s each on 16 vCPUs (Intel Xeon)."]}